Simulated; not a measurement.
{"formula": "La2AgAu4Zn3", "space_group": "P-4m2", "property": "plasma frequency and Fermi velocity", "method": {"name": "r²SCAN", "program": "The DFT code and BoltzTraP2 26.3.1", "known_error": "In our tests on 28 metals, its plasma frequencies missed the measured ones by 13% in the median and were mostly too high, most of all in the magnets Fe and FeSn, at 1.7 and 2.6 times the measured."}, "notes": ["BoltzTraP2 interpolated the bands from 1632 irreducible k-points. The sums over the Fermi surface are at 300 K, without spin–orbit coupling. The plasma frequency is Drude's, unscreened. All electrons are taken to have one mean free path λ, which isn't calculated. Correlations that make electrons heavier are left out."], "values": {"plasma_frequency_eV": 4.73, "rms_fermi_velocity_1e5_m_per_s": 5.59, "resistivity_times_mean_free_path_1e-16_ohm_m2": 13.3, "lowest_plasma_frequency_eV": 4.02, "highest_plasma_frequency_eV": 5.05, "resistivity_times_mean_free_path_along_best_axis_1e-16_ohm_m2": 11.5, "resistivity_times_mean_free_path_along_worst_axis_1e-16_ohm_m2": 19.7}, "structure": {"cell": {"a": 4.341, "c": 11.199}, "sites": [["La", "2g", 0, 0.5, 0.2541], ["Ag", "1a", 0, 0, 0], ["Au", "1c", 0.5, 0.5, 0.5], ["Au", "1d", 0, 0, 0.5], ["Au", "2g", 0, 0.5, 0.8518], ["Zn", "1b", 0.5, 0.5, 0], ["Zn", "2g", 0, 0.5, 0.6256]], "relaxed_in": "r²SCAN", "starting_structure": "a calculated one from the Alexandria database"}, "ground_state": {"method": "r²SCAN", "program": "dft", "energy_above_hull_meV_per_atom": 45, "magnetic_order": "none"}, "notes_on_the_results": {"notes": ["The plasma frequency is 5.05 eV in the ab plane and 4.02 along c, with a root mean square of 4.73. On their own k-mesh, these sums have 0.58 states per eV and atom at the Fermi level.", "The resistivity times λ is 11.5 × 10⁻¹⁶ Ω m² in the ab plane and 19.7 along c, with a harmonic mean of 13.3."]}, "run_times": {"this_property": ["r²SCAN single point with band energies (10 atoms, 256 k-points, bands at 50 k-points): 27 s on 4 vCPUs (AMD EPYC).", "r²SCAN single point with band energies, 9 runs (10 atoms, 256 k-points): from 16 s (bands at 252 k-points) to 49 s (bands at 816 k-points) on 16 vCPUs (AMD EPYC), summing to 5.1 min.", "BoltzTraP2, band interpolation and Boltzmann transport, 5 runs (10 atoms, 10 bands): from 7 s (50 irreducible k-points) to 28 s (1,632 irreducible k-points) on 4 vCPUs (AMD EPYC), summing to 63 s.", "Together these used 88 vCPU-minutes."]}}